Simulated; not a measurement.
{"formula": "Fe2Ni2Cu", "space_group": "C2/m", "property": "relaxed structure and formation energy", "method": {"name": "r²SCAN", "program": "dft", "known_error": "On magnetic metals in our tests, it missed measured formation enthalpies by 0.08 eV per atom and volumes by 2% on average. Its competing phases and elements may have used any of our builds. Put on one zero, their energies agreed within 0.13 meV per atom in nine of ten, but about one magnetic run in fifty ended in another state."}, "notes": ["A learned potential took the relaxation's first steps, and DFT finished it. No distortion of lower symmetry was looked for, except any that an order of spins or orbitals brings, so the crystal may be unstable against one.", "The hull is built from a list of measured and predicted phases of these elements, in the same method. Most of those were relaxed by a learned potential and then loosely by DFT, which in a few left the potential's cell as it was.", "In our tests the cohesive energies of 22 transition metals missed by 0.4 eV per atom on average, and a compound carries its elements' errors in proportion.", "The states at the Fermi level are averaged over about 0.1 eV.", "The formation energy is relative to ferromagnetic bcc Fe, ferromagnetic fcc Ni and fcc Cu.", "Our list of phases has no other structure of this formula, so none was compared.", "r²SCAN puts the magnetic metals Cr, Fe and Co too low in energy beside many of their compounds, so one that has been made can seem unstable, most of all where that element is among its competing phases. In our tests, the formation energies of CoSb, Co₂P, Zr₂Co, HfCo₂, FeGe, FeSi and Cr₃Si lay about 0.1 to 0.2 eV per atom above measured ones, but those of Pt's alloys with Cr or Fe (CrPt₃, FePt, FePt₃ and Fe₃Pt) lay about as far below.", "r²SCAN can give a metal moments that are too large, or that the real one lacks, and can choose the wrong order."], "structure": {"cell": {"a": 7.666, "b": 3.629, "c": 5.487, "beta": 132.34}, "sites": [["Fe", "4i", 0.2056, 0, 0.6186], ["Ni", "4i", 0.4037, 0, 0.2049], ["Cu", "2a", 0, 0, 0]], "relaxed_in": "r²SCAN", "before_relaxation": {"source": "a calculated one from the Alexandria database", "space_group": "C2/m", "cell": {"a": 7.844, "b": 3.596, "c": 5.597, "beta": 133.46}, "sites": [["Fe", "4i", 0.2043, 0, 0.6138], ["Ni", "4i", 0.4039, 0, 0.205], ["Cu", "2a", 0, 0, 0]]}}, "values": {"formation_energy_eV_per_atom": 0.001, "energy_above_hull_meV_per_atom": 85, "cohesive_energy_eV_per_atom": 4.5, "band_gap_eV": 0.0, "states_at_fermi_level_per_eV_per_atom": 0.6, "unenhanced_sommerfeld_coefficient_mJ_per_K2_per_mol_of_atoms": 1.42, "density_g_per_cm3": 8.61, "volume_Å3_per_atom": 11.28, "magnetic_order": "ferromagnetic", "kind_of_order_is_decided_in_this_method": true, "net_moment_μB_per_formula_unit": 7.16, "dimensions_of_bonding": 3, "is_polar": false, "nearest_neighbours_Å": {"Fe–Ni": 2.45, "Ni–Cu": 2.48}, "neighbours": {"Fe": "6 Ni (3 at 2.45, 1 at 2.46 and 2 at 2.59 Å), 3 Fe (1 at 2.47 and 2 at 2.58 Å) and 3 Cu (2 at 2.53 and 1 at 2.61 Å) [cuboctahedron]", "Ni": "6 Fe (3 at 2.45, 1 at 2.46 and 2 at 2.59 Å), 3 Cu (1 at 2.48 and 2 at 2.49 Å) and 3 Ni (1 at 2.50 and 2 at 2.60 Å) [cuboctahedron]", "Cu": "6 Ni (2 at 2.48 and 4 at 2.49 Å) and 6 Fe (4 at 2.53 and 2 at 2.61 Å) [cuboctahedron]"}, "shortest_distances_of_other_pairs_Å": {"Cu–Cu": 3.63}, "lowest_mixture_of_other_formulas": [{"formula": "FeNi", "space_group": "P4/mmm", "share_of_atoms": 0.8, "formation_energy_eV_per_atom": -0.105, "structure_is_from": "the Materials Project"}, {"formula": "Cu", "share_of_atoms": 0.2}], "energy_above_that_mixture_meV_per_atom": 85}, "run_times": {"relaxation_and_ground_state": ["The learned potential PET-OMat, first guess at the structure, which DFT may not use (5 atoms): 8 s on 4 vCPUs (AMD EPYC).", "r²SCAN single point, 5 runs (5 atoms): from 9 s (160 k-points, spin-polarised) to 29 s (864 k-points, spin-polarised, light settings) on 4 vCPUs (AMD EPYC), summing to 96 s.", "r²SCAN single point, 15 runs (spin-polarised): from 11 s (10 atoms, 432 k-points, light settings) to 63 s (20 atoms, 288 k-points, light settings) on 16 vCPUs (AMD EPYC), summing to 5.3 min.", "r²SCAN relaxation, 5 runs (spin-polarised): from 11 s (5 atoms, 768 k-points, 7 steps) to 37 s (10 atoms, 360 k-points, 6 steps) on 16 vCPUs (AMD EPYC), summing to 2.2 min.", "r²SCAN single point with band energies, 2 runs (5 atoms, 1,620 k-points, bands at 531 k-points, spin-polarised): 21 to 25 s each on 16 vCPUs (AMD EPYC).", "Together these used 2.3 vCPU-hours."]}}